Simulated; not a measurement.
{"formula": "Y2RhGa", "space_group": "P2_1/m", "property": "optical response and colour of a metal", "method": {"name": "r²SCAN", "program": "dft", "known_error": "In our tests on 21 metals, its reflectance near 633 nm missed the measured one by 4 percentage points in the median, but by 19 to 28 in copper, TiN and AuAl₂, and in an earlier test by 38 in VN."}, "notes": ["The spectrum is that of independent particles, without local fields or spin–orbit coupling. The free electrons' damping isn't calculated, but taken as 0.1 eV. The transitions between bands are smeared by 0.1 eV, and their lifetimes, which would smooth peaks and dips, are left out.", "A reflectance is a flat surface's at normal incidence, and the colour is that of its mirror reflection in daylight. They and ε are means over polarisations. The film is free-standing and has that mean ε, and the sunlight is AM1.5G. The sphere is far smaller than the wavelength, and a value for a range is a mean over photon energy. The dip is the lowest clear local minimum from 390 to 750 nm, and its place is only rough.", "The lowest plasmon is taken as the first energy at which ε₁ rises through zero with an ε₂ under 2, or under 5 if that zero is sharp. The strongest peak of energy loss can lie far higher. Over 8 eV ε₁ often grazes zero, so the plasmon can be many eV wide, and another zero could have counted. Its energy hasn't been tested against measurement."], "structure": {"cell": {"a": 5.784, "b": 4.34, "c": 7.662, "beta": 110.59}, "sites": [["Y", "2e", 0.1823, 0.25, 0.4162], ["Y", "2e", 0.7246, 0.25, 0.9346], ["Rh", "2e", 0.1533, 0.25, 0.7867], ["Ga", "2e", 0.6281, 0.25, 0.2918]], "relaxed_in": "r²SCAN", "starting_structure": "a calculated one from the Alexandria database"}, "values": {"unscreened_plasma_energy_of_free_electrons_eV": 3.29, "least_unscreened_plasma_energy_over_polarisations_eV": 2.61, "polarisation_of_plasmon_and_onset": "in the direction in which the crystal conducts best", "lowest_plasmon_eV": 13.32, "interband_onset_eV": null, "reflectance_percent": {"450 nm": 44, "550 nm": 52, "633 nm": 56, "650 nm": 56}, "permittivity_at_633_nm": {"ε1": -4.4, "ε2": 15}, "dip_in_reflectance": {"wavelength_nm": 430, "reflectance_percent": 43}, "interband_ε2": {"0.5 eV": 63, "0.75 eV": 50, "1 eV": 39, "1.25 eV": 26, "1.5 eV": 17, "2 eV": 15, "3 eV": 11, "5 eV": 6.2}, "plasmonic_quality_−ε1/ε2_at_633_nm": 0.29, "colour_CIELAB": {"L*": 78, "a*": -1, "b*": 7, "C*": 7}, "sunlight_absorbed_by_an_opaque_piece_percent": 41, "daylight_through_a_10_nm_film_percent": 32, "width_of_hyperbolic_range_eV": 0.0, "absorption_of_a_small_sphere_in_water_um2_per_um3": {"400 to 700 nm": 21, "700 to 1350 nm": 6.2}, "mean_interband_ε2_from_800_to_2500_nm": 37}, "ground_state": {"method": "r²SCAN", "program": "dft", "energy_above_hull_meV_per_atom": 43, "magnetic_order": "none"}, "notes_on_the_results": {"notes": ["The free electrons' plasma energy is 3.29 eV (3.6 at 50° from c, 3.6 along b and 2.6 at 30° from a). The plasmon is given for light polarised in the direction in which the crystal conducts best. That polarisation's ε₁ first rises through zero at 4.78 eV, but with an ε₂ of 5.4 that is too damped to count as a plasmon. The lowest zero that is sharp, or has little loss, is the plasmon at 13.32 eV.", "For light polarised in the direction in which the crystal conducts best, the ε₂ of the transitions between bands is already over 1 at 0.3 eV, the lowest energy that is looked at, so no onset is given. A clear window, in which it stays under 1 just above the plasmon, is looked for only where the plasmon lies under 5 eV.", "At 633 nm, depending on the polarisation, the reflectance runs from 53 to 58%, a contrast of 5 points.", "The absorption of a small sphere of it in water has no strong, clear peak between 0.5 and 5 eV, but rises to 64 μm² per μm³ by 5 eV. The sphere's plasmon needs ε₁ near −3.5 and a small ε₂.", "From 2.47 eV to 3.05 eV, ε₁ is negative for one polarisation and positive for another, and that is the widest of several such stretches. But to count as hyperbolic it has to be larger in size than ε₂ in both, and no such range is 0.05 eV wide. Within that stretch it comes nearest at 2.76 eV, where ε is −2.0 + 9.1i at 35° from c and 1.7 + 12i at 14° from a."]}, "run_times": {"this_property": ["r²SCAN single point with independent-particle optics (8 atoms, 324 k-points, 135 bands, k·p interpolation between the k-points): 1.9 min on 4 vCPUs (AMD EPYC)."]}}